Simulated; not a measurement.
{"formula": "KCuHfSeS2", "space_group": "Cmcm", "property": "spin–orbit splittings at the band edges", "method": {"name": "r²SCAN with spin–orbit coupling", "program": "dft", "known_error": "In our tests on 11 semiconductors with no atom heavier than tellurium, r²SCAN's split-off energies were typically 5% under the measured ones (in Carrier and Wei, arXiv:cond-mat/0403409), while its gaps are usually too narrow, and its spin splittings have had only one test against measurement (Sakano et al., arXiv:1205.3005)."}, "notes": ["The bands, and so the gap, were made self-consistent with spin–orbit coupling, with no atom moved.", "The crystal has an inversion, which with time reversal keeps every level twofold, so no band's spins are split.", "The remaining notes are on the crystal's structure and ground state.", "r²SCAN puts Cu's and Ag's filled d levels too high, so such a compound's gap is typically 0.6 to 1.1 eV too narrow, and can close."], "values": {"r²SCAN_gap_without_the_coupling_eV": 0.75, "r²SCAN_gap_with_the_coupling_eV": 0.75, "valence_top_at": "Γ", "conduction_bottom_at": "Γ", "valence_spin_splitting_meV": 0, "valence_spin_splitting_coefficient_α_eV_Å": 0, "conduction_spin_splitting_meV": 0, "conduction_spin_splitting_coefficient_α_eV_Å": 0}, "structure": {"cell": {"a": 3.758, "b": 14.487, "c": 9.989}, "sites": [["K", "4c", 0, 0.2424, 0.25], ["Cu", "4c", 0, 0.5328, 0.25], ["Hf", "4a", 0, 0, 0], ["Se", "4c", 0, 0.9263, 0.25], ["S", "8f", 0, 0.385, 0.5567]], "relaxed_in": "r²SCAN", "starting_structure": "a calculated one from the Open Quantum Materials Database"}, "ground_state": {"method": "r²SCAN", "program": "dft", "energy_above_hull_meV_per_atom": 14, "magnetic_order": "none"}, "notes_on_the_results": {"notes": ["Without the coupling, neither edge is a threefold level that lies clear of the other bands, so no split-off energy is given."]}, "run_times": {"this_property": ["r²SCAN+SOC single point with band energies (12 atoms, 81 k-points, with a search for the band edges over many further k-points): 13 s on 16 vCPUs (AMD EPYC)."]}}